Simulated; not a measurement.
{"formula": "SnSe", "space_group": "Pnma", "property": "the elastic constants, and the bulk, shear and Young's moduli", "method": {"name": "small strains, starting from the crystal as relaxed in LDA", "program": "our DFT code", "run_in": "LDA", "as_run": ["Our DFT code strained the relaxed crystal, in LDA."], "in_general": "The cell is strained slightly along each independent direction, its atoms are relaxed, and the elastic constants are read from the stresses, in the ground state's own method and magnetic order. The moduli are Hill's means for a dense polycrystal at 0 K. They say how a perfect crystal gives at first, and nothing of when it yields or breaks. Our DFT code, VASP or ABINIT gives the forces and stresses, and our own scripts fit the constants to them. Outside our DFT code they also relax the atoms, and they correct VASP's stress for its cutoff."}, "notes": ["Our DFT code strained the relaxed crystal, in LDA."], "values": {"bulk_modulus_in_GPa": 41, "shear_modulus_in_GPa": 24, "Young's_modulus_in_GPa": 61}, "structure": {"cell": {"a": 11.319, "b": 4.117, "c": 4.315}, "sites": [["Sn", "4c", 0.1174, 0.25, 0.0944], ["Se", "4c", 0.3577, 0.25, 0.0245]], "relaxed_in": "LDA", "starting_structure": "a calculated one from the Materials Project"}, "notes_on_the_results": {"notes": ["Elastic constants in GPa (atoms relaxed under strains of about 1%, x along a and y in the plane of a and b): C₁₁ = 81.4, C₁₂ = 17.7, C₁₃ = 21.9, C₂₂ = 87.4, C₂₃ = 40.2, C₃₃ = 50.9, C₄₄ = 48.1, C₅₅ = 22.4, C₆₆ = 18.9.", "A polycrystal, by Hill's mean: bulk modulus 41.1 GPa, shear modulus 24.4 GPa, Young's modulus 61.0 GPa, Poisson's ratio 0.25."]}, "run_times": {"this_calculation": ["Our DFT code, LDA relaxation in a fixed cell for the elastic constants, 7 runs (8 atoms, 1,632 k-points): from 40 s (3 steps) to 4.3 min (5 steps) on 16 vCPUs (Intel Xeon), summing to 17 min.", "Our DFT code, LDA single point for the elastic constants (8 atoms, 1,632 k-points): 32 s on 16 vCPUs (Intel Xeon).", "Together these used 4.8 vCPU-hours."]}}